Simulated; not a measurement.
{"material": "amorphous Hf₅₉Si₄₁ oxynitride with 33% N", "family": "amorphous high-κ oxides", "design": {"base": "Hf", "second": "Si", "second_percent": 41, "third": null, "third_percent": 0, "fourth": null, "fourth_percent": 0, "nitrogen": 33}, "nominal_atomic_percent": {"Hf": 21.72, "N": 20.85, "O": 42.34, "Si": 15.09}, "method": "The learned potential PET-MAD-S 1.6 cooled 6 melts of about 100 atoms (starting temperature 4200 to 4500 K) at 92 to 98 K/ps, with its pressure corrected to DFT's, to 45% of their starting temperature, and then to 300 K in a few ps. r²SCAN+rVV10 then relaxed each glass's atoms and volume at 0 K. Springs kept the hot anions from pairing. So fast a quench leaves more disorder than a real glass has, and the composition may really crystallise or unmix. VASP then calculated the cells in r²SCAN+rVV10 at one k-point, without spin. A cell counts as relaxed if no force is over 0.15 eV/Å. A learned potential proposes how the ions follow a strain or a field, and directions in which it slides are pinned. That can leave one cell's modulus a fifth too high. The moduli are Voigt's averages, an upper bound. Neighbours are counted within 1.32 times the cation's usual distance to its three nearest anions, and their means are over the cations. The mean bond length averages each kind of bond's median. The formation energy is from the elements' crystals and molecules, whose runs had their own cutoff and k-meshes, with no correction. The electrons' responses are plain r²SCAN's. The spectrum is of independent electrons on a finer mesh, with the empty bands raised by HSE06's shift. Tauc's line is fitted where α is 30,000 to 200,000 per cm, and no gap is given where it ends well below the cells' lowest transitions. The index is at 633 nm, from ε∞ in a finite field, with that spectrum's dispersion.", "check_against_measurements": {"summary": "Against measurements on dense films and bulk glasses of oxides and oxynitrides, this method's mean error, and its root-mean-square error in a change, were: density 1% low and 5% (45 cases); Young's modulus 18% low and 21% (29 cases); index 1% high and 3% (34 cases); dielectric constant κ 3% low and 37% (76 cases); Tauc gap 13% low and 23% (31 cases, and 1 with no value). Over amorphous materials of all sorts, they were 1% high and 2% for 50 bond lengths, and 1% high and 13% for 53 coordination numbers. No formation energy or thermal conductivity was compared.", "properties": {"density": {"bar": "met", "least_change_taken_as_resolved": "12%"}, "Young's modulus": {"bar": "missed, with an error in a change of 21% (23% among films), against a bar of 11% and 64% for predicting no change", "least_change_taken_as_resolved": "26%"}, "refractive index": {"bar": "missed, with an error in a change of 4.1% among films, against a bar of 3.5% and 19% for predicting no change", "least_change_taken_as_resolved": "7%"}, "dielectric constant κ": {"bar": "missed, with an error in a change of 37% (45% among films), against a bar of 15% and 90% for predicting no change", "least_change_taken_as_resolved": "57%"}, "Tauc gap": {"bar": "missed, with an error in a change of 23%, against a bar of 9% and 39% for predicting no change", "least_change_taken_as_resolved": "26%"}, "mean bond length": {"bar": "missed, with an error in a change of 2.7% among films, against a bar of 2% and 22% for predicting no change", "least_change_taken_as_resolved": "4%"}, "mean coordination number": {"bar": "missed, with an error in a change of 13% (15% among films), against a bar of 10% and 69% for predicting no change", "least_change_taken_as_resolved": "17%"}}}, "density_g_per_cm3": {"mean": 6.872, "standard_error": 0.102, "cells": 6}, "youngs_modulus_gpa": {"mean": 130.705, "standard_error": 6.321, "cells": 6}, "refractive_index": {"mean": 2.063, "standard_error": 0.024, "cells": 4}, "static_dielectric_constant": {"mean": 14.385, "standard_error": 0.741, "cells": 4}, "tauc_gap_ev": {"mean": 3.955, "standard_error": 0.145, "cells": 4}, "mean_coordination": {"mean": 5.122, "standard_error": 0.043, "cells": 6}, "mean_bond_length_angstrom": {"mean": 1.984, "standard_error": 0.007, "cells": 6}, "formation_energy_ev_per_atom": {"mean": -2.695, "standard_error": 0.008, "cells": 6}, "reuss_lower_bound_on_youngs_modulus_gpa": 113.017, "neighbours": {"Hf": {"N": {"number": 2.084, "median_distance_angstrom": 2.151}, "O": {"number": 3.809, "median_distance_angstrom": 2.119}}, "N": {"Hf": {"number": 2.167, "median_distance_angstrom": 2.151}, "Si": {"number": 1.294, "median_distance_angstrom": 1.712}}, "O": {"Hf": {"number": 1.957, "median_distance_angstrom": 2.119}, "Si": {"number": 0.792, "median_distance_angstrom": 1.646}}, "Si": {"N": {"number": 1.791, "median_distance_angstrom": 1.712}, "O": {"number": 2.22, "median_distance_angstrom": 1.646}}}, "spectrum": {"note": "Near and below the gap it includes the defect states that so fast a quench leaves.", "photon_energy_ev": [3.0, 3.5, 4.0, 4.5, 5.0, 5.5, 6.0, 6.5, 7.0], "epsilon_2": [0.0, 0.0, 0.057, 0.288, 0.751, 1.464, 2.448, 3.006, 3.552]}, "notes_on_the_results": {"remarks": ["HSE06's highest filled and lowest empty levels at Γ, which may be a defect's, lie 4.00, 3.87, 4.11, 3.52 eV apart in the cells. It puts the six levels on each side of the gap 0.90 eV further apart, on average, than r²SCAN does.", "Tauc's line is fitted to the cells' mean r²SCAN spectrum of independent electrons, raised by that much, where α is 30,000 to 200,000 cm⁻¹. α first reaches 10,000 cm⁻¹ at 4.15 eV and 100,000 cm⁻¹ at 5.20 eV.", "The cells' own indices are 2.091, 2.103, 1.994, 2.061, and those cells' mean density is 6.869 g/cm³."]}, "run_times": ["melt and quench on the learned potential PET-MAD-S 1.6 (with VASP's single points, to correct its pressure), 6 runs (98 to 103 atoms): 6,558 to 11,355 s each on 4 vCPUs (AMD EPYC).", "r²SCAN+rVV10 relaxation in VASP, 6 runs (98 to 103 atoms): 319 to 749 s each on 16 vCPUs (AMD EPYC, Intel Xeon).", "r²SCAN response to a field in VASP, 4 runs (98 to 103 atoms): 1,096 to 2,413 s each on 16 vCPUs (AMD EPYC, Intel Xeon).", "r²SCAN+rVV10 force constants in VASP, 4 runs (98 to 103 atoms): 512 to 912 s each on 16 vCPUs (AMD EPYC, Intel Xeon).", "r²SCAN+rVV10 elastic constants in VASP, 6 runs (98 to 103 atoms): 798 to 2,750 s each on 16 vCPUs (AMD EPYC, Intel Xeon).", "HSE06 levels in VASP, 4 runs (98 to 103 atoms): 145 to 248 s each on 16 vCPUs (AMD EPYC, Intel Xeon).", "r²SCAN optical spectrum in VASP, 4 runs (98 to 103 atoms): 385 to 716 s each on 16 vCPUs (AMD EPYC, Intel Xeon)."]}